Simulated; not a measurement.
{"formula": "CrZr6I12", "space_group": "R-3", "property": "orbital make-up of the electronic states", "method": {"name": "r²SCAN+rVV10, with Löwdin's projections of the states", "program": "our DFT code", "known_error": "In our tests on 61 crystals, our DFT code and VASP agreed within 0.05 eV on a centre and 1 point on a share nine times in ten, but another choice of orbitals often changes a share by 10 to 60% of itself, and typically moves a centre by 0.1 eV, or by 0.3 for an early metal's d and 0.7 for a metal's p."}, "notes": ["Our DFT code projects the states on free atoms' orbitals, made orthogonal by Löwdin's method, and our own script averages over energy, so counts and shares are approximate.", "A shell's centre is the mean energy of the middle 80% of its filled states, over all its element's atoms, and its marks are the means around their 10% and 90% points. Its count includes its share of the bonds, so a formally empty shell has one too.", "Energies are from the valence-band top, and states are counted down to −17 eV. A shell may have gaps between its marks, so its centre is a mean and needn't be a level. Weight in a distant band can pull a mark far out, and the centre too.", "The shares of the highest filled and the lowest empty state are means over any states that are degenerate with them. Those within 0.3 eV can differ, since a flatter band nearby can outweigh that state.", "The rest of the states lies in shells that aren't named, such as most elements' outer s, or in no orbital, as between the atoms. Most metals' empty p shells aren't projected on, so their neighbours' counts and shares take in part of that weight.", "These states are calculated without spin–orbit coupling, which would split I 5p.", "The remaining notes are on the crystal's structure and ground state.", "r²SCAN puts the magnetic metals Cr, Fe and Co too low in energy beside many of their compounds, so this crystal's energy above the hull may be too high."], "caution": "The crystal's structure or ground state is in some doubt; see the notes after the results.", "values": {"filled_shells": {"Cr 3d": {"electrons_per_atom": 5.1, "centre_eV": -0.95, "lower_mark_eV": -1.8, "upper_mark_eV": -0.5}, "Zr 4d": {"electrons_per_atom": 3.0, "centre_eV": -1.95, "lower_mark_eV": -5.8, "upper_mark_eV": -0.1}, "I 5p": {"electrons_per_atom": 5.3, "centre_eV": -3.19, "lower_mark_eV": -4.6, "upper_mark_eV": -1.8}}, "shares_within_0.3_eV_of_the_valence_band_top_percent": {"Zr 4d": 75, "I 5p": 11, "Cr 3d": 2, "the rest": 13}, "shares_within_0.3_eV_of_the_conduction_band_bottom_percent": {"Zr 4d": 73, "I 5p": 22, "the rest": 5}, "shares_of_the_highest_filled_state_percent": {"Zr 4d": 74, "I 5p": 12, "Cr 3d": 2, "the rest": 12}, "shares_of_the_lowest_empty_state_percent": {"Zr 4d": 75, "I 5p": 20, "the rest": 6}}, "structure": {"cell": {"a": 14.855, "c": 10.134}, "sites": [["Cr", "3a", 0, 0, 0], ["Zr", "18f", 0.0434, 0.151, 0.8578], ["I", "18f", 0.0241, 0.5874, 0.6652], ["I", "18f", 0.0516, 0.1789, 0.3289]], "relaxed_in": "r²SCAN+rVV10", "starting_structure": "a calculated one from the Materials Cloud three-dimensional crystals database, as copied in the data set Massive Atomic Diversity"}, "ground_state": {"method": "r²SCAN+rVV10", "program": "our DFT code", "energy_above_hull_meV_per_atom": 1, "magnetic_order": "none"}, "notes_on_the_results": {"notes": ["The remaining notes are on the crystal's structure and ground state.", "At its size, the gap in r²SCAN+rVV10 is typically 20 to 40% too narrow, by our tests, and can be under half the real one."]}, "run_times": {"this_property": ["Our DFT code, r²SCAN+rVV10 single point with density of states (19 atoms, 4×4×4 k-mesh, 7×7×7 k-mesh for the density of states): 66 s on 16 vCPUs (AMD EPYC)."]}}